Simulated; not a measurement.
{"formula": "KSb(NO3)F3", "space_group": "Pbca", "property": "Mössbauer parameters", "of": {"nucleus": "121Sb"}, "method": {"name": "r²SCAN", "program": "dft", "known_error": "In our tests its isomer shifts missed 16 measured ones by 0.5 mm/s on average, and its quadrupole couplings missed 83 measured ones of various elements, three of them Sb's, by 10% in the median."}, "notes": ["The parameters are for atoms at rest. Velocities are for the γ ray of 37.13 keV. The coupling is eQVzz, for the ground level's tabulated quadrupole moment Q of −543 mb (Stone, IAEA, INDC(NDS)-0833, 2021).", "The isomer shift is against InSb, from the density at the nucleus by a straight line that is fitted to the measured shifts of 16 sites. In our tests that line put InSb itself at +0.47 mm/s, and not at zero. How well it ranks similar crystals hasn't been tested.", "Spin–orbit coupling is left out, which can move the gradients at and beside Sb. In our tests it moved some heavy elements' by next to nothing, and Bi's in Bi₂Se₃ by over half.", "The remaining notes are on the crystal's structure and ground state.", "The gap in r²SCAN is typically 20 to 30% too narrow, by our tests."], "values": {"sites": {"Sb": {"isomer_shift_mm_per_s": -6.47, "quadrupole_coupling_mm_per_s": 15.23, "Vzz_1e21_V_per_m2": -34.7, "asymmetry": 0.02, "Vzz_axis": "at 49° to its shortest bond (to F)"}}}, "structure": {"cell": {"a": 7.867, "b": 18.039, "c": 7.859}, "sites": [["K", "8c", 0.0758, 0.1848, 0.0761], ["Sb", "8c", 0.0738, 0.1071, 0.5503], ["N", "8c", 0.1295, 0.0045, 0.1426], ["O", "8c", 0.0238, 0.0395, 0.2286], ["O", "8c", 0.1508, 0.5647, 0.6721], ["O", "8c", 0.2123, 0.0346, 0.0277], ["F", "8c", 0.0829, 0.6843, 0.039], ["F", "8c", 0.1229, 0.1795, 0.7286], ["F", "8c", 0.2373, 0.1577, 0.4034]], "relaxed_in": "r²SCAN", "starting_structure": "a measured one from the Crystallography Open Database"}, "ground_state": {"method": "r²SCAN", "program": "dft", "energy_above_hull_meV_per_atom": 115, "magnetic_order": "none"}, "notes_on_the_results": {"notes": ["By Löwdin's projections, Sb's valence shell holds 1.77 s and 1.52 p electrons, of which the p orbital along the axis of Vzz holds 0.67 electrons, and the two across it 0.43 each on average. These counts move charge from anions to cations, so they compare only between sites with like neighbours, and to about 0.03 electron. In our tests such counts followed large changes of a gradient, but not always those of about 10%. In a few test crystals an s electron was worth about −19 mm/s of shift, and a p electron +1."]}, "run_times": {"this_property": ["r²SCAN single point with electric field gradients (72 atoms, 32 k-points): 54 s on 16 vCPUs (Intel Xeon).", "r²SCAN single point (72 atoms, 32 k-points): 69 s on 16 vCPUs (Intel Xeon).", "Together these used 33 vCPU-minutes."]}}